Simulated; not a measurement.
{"formula": "Rh7Bi4S4", "space_group": "C2/m", "property": "surface energy and work function", "of": {"face": "(0 0 1)", "termination": "half a plane of Rh, with Rh at 0.99 Å and 2 S at 1.34 Å beneath it as cut"}, "method": {"name": "r²SCAN on a slab", "program": "dft", "known_error": "In our r²SCAN tests, work functions were 0.2 eV too low on average and up to 0.7 (37 faces of 16 crystals), and five elements' mean surface energies within 21% of measurement; compounds' are untested."}, "notes": ["The surface stress is rough: in our test on one face of a metal, it went from 0.8 to 1.9 N/m with the mesh and the thickness.", "The cut leaves half of one plane on each side, and a face that ends in a whole plane can have very different values.", "The cut breaks 6.5 Rh–Bi (2.65 to 2.85 Å), 4.4 Rh–S (2.36 Å) and 2.2 Rh–Rh (2.85 Å) bonds per nm², for the two new faces together.", "The slab is bare and stoichiometric. A learned potential (PET-OMat) chose its cut and starting positions, from which r²SCAN relaxed it, with its middle held. A reconstruction may have been missed, and no other thickness was tried.", "The values leave out spin–orbit coupling."], "caution": "Some of these results are doubtful; see the notes after them.", "structure": {"cell": {"a": 11.505, "b": 7.973, "c": 7.903, "beta": 127.24}, "sites": [["Rh", "2a", 0, 0, 0], ["Rh", "4f", 0.25, 0.25, 0.5], ["Rh", "4h", 0, 0.1888, 0.5], ["Rh", "4i", 0.4763, 0, 0.1574], ["Bi", "4i", 0.247, 0, 0.7507], ["Bi", "4i", 0.3097, 0, 0.3061], ["S", "8j", 0.0063, 0.2125, 0.2124]], "relaxed_in": "r²SCAN", "starting_structure": "a calculated one from the Materials Cloud three-dimensional crystals database, as copied in the data set Massive Atomic Diversity", "slab": {"atoms": 60, "thickness_A": 12.6, "surface_cell": {"a": 7.0, "b": 13.27, "gamma": 99.0}}}, "values": {"surface_energy_J_per_m2": 0.55, "work_function_eV": 4.58, "tensile_surface_stress_averaged_over_directions_N_per_m": 0.1, "outer_atoms_move_out_from_slab_middle_A": {"Rh": -1.48}}, "ground_state": {"method": "r²SCAN", "program": "dft", "energy_above_hull_meV_per_atom": 8, "magnetic_order": "none"}, "notes_on_the_results": {"notes": ["Relaxing moves Rh atoms by up to 1.6 Å, so the values are of a face that has rearranged, and may no longer end as it was cut."]}, "run_times": {"this_property": ["The learned potential PET-OMat, first guess at the structure, which DFT may not use (15 atoms): 9 s on 4 vCPUs (AMD EPYC).", "The learned potential PET-OMat, screening and relaxations of candidate slabs, 3 runs (at most 112 atoms): from 1.8 min (1 face) to 5.3 min (12 faces) on 16 vCPUs (AMD EPYC), summing to 9.2 min.", "r²SCAN relaxation in a fixed cell, 6 runs (cell with vacuum): from 74 s (30 atoms, 25 k-points, 8 steps) to 6.7 min (60 atoms, 18 k-points, 13 steps) on 16 vCPUs (AMD EPYC), summing to 19 min.", "r²SCAN single point, 12 runs: from 36 s (15 atoms, 768 k-points) to 3.0 min (60 atoms, 32 k-points, cell with vacuum) on 16 vCPUs (AMD EPYC), summing to 21 min.", "Together these used 13 vCPU-hours.", "These runs were for 6 cuts of its faces together."]}}